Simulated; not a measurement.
{"formula": "Y4SbAs3", "space_group": "Cmmm", "property": "relaxed structure and formation energy", "method": {"name": "r²SCAN+rVV10", "program": "dft"}, "notes": ["A learned potential took the relaxation's first steps, and DFT finished it. No distortion of lower symmetry was looked for, except any that an order of spins or orbitals brings, so the crystal may be unstable against one.", "The values with spin–orbit coupling rest on a further run, with no atom moved. All the others leave it out.", "The hull is built from a list of measured and predicted phases of these elements, in the same method. Most of those were relaxed by a learned potential and then loosely by DFT, which in a few left the potential's cell as it was.", "In our tests the cohesive energies of 22 transition metals missed by 0.4 eV per atom on average, and a compound carries its elements' errors in proportion.", "The states at the Fermi level are averaged over about 0.1 eV.", "A label such as Y1 counts that element's sites, in the structure's order.", "The formation energy is relative to hcp Y (ferromagnetic in r²SCAN+rVV10, unlike the real metal; the moments lower that metal by about 40 meV per Y atom), rhombohedral Sb and grey As.", "Our list of phases has no other structure of this formula, so none was compared."], "structure": {"cell": {"a": 8.363, "b": 11.806, "c": 4.164}, "sites": [["Y", "4g", 0.2392, 0, 0], ["Y", "4j", 0, 0.2448, 0.5], ["Sb", "2c", 0.5, 0, 0.5], ["As", "2d", 0, 0, 0.5], ["As", "4e", 0.25, 0.25, 0]], "relaxed_in": "r²SCAN+rVV10", "before_relaxation": {"source": "a calculated one from the Alexandria database", "space_group": "Cmmm", "cell": {"a": 8.401, "b": 11.858, "c": 4.183}, "sites": [["Y", "4g", 0.2388, 0, 0], ["Y", "4j", 0, 0.2446, 0.5], ["Sb", "2c", 0.5, 0, 0.5], ["As", "2d", 0, 0, 0.5], ["As", "4e", 0.25, 0.25, 0]]}}, "values": {"formation_energy_eV_per_atom": -1.697, "energy_above_hull_meV_per_atom": 27, "cohesive_energy_eV_per_atom": 5.37, "band_gap_eV": 0.0, "states_at_fermi_level_per_eV_per_atom": 0.08, "unenhanced_sommerfeld_coefficient_mJ_per_K2_per_mol_of_atoms": 0.2, "density_g_per_cm3": 5.67, "volume_Å3_per_atom": 25.7, "magnetic_order": "none", "formation_energy_with_spin_orbit_eV_per_atom": -1.699, "band_gap_with_spin_orbit_eV": 0.0, "states_at_fermi_level_with_spin_orbit_per_eV_per_atom": 0.09, "dimensions_of_bonding": 3, "is_polar": false, "nearest_neighbours_Å": {"Y–As": 2.89, "Y–Sb": 3.01}, "neighbours": {"Y1": "4 As (2 at 2.89 and 2 at 2.95 Å) and 2 Sb at 3.02 Å [YAs₄, with angles of 91, 92 and 176°]", "Y2": "5 As (1 at 2.89 and 4 at 2.95 Å) and 1 Sb at 3.01 Å", "Sb": "6 Y (2 at 3.01 and 4 at 3.02 Å) [octahedron]", "As1": "6 Y at 2.89 Å", "As2": "6 Y at 2.95 Å"}, "lowest_mixture_of_other_formulas": [{"formula": "YAs", "space_group": "Fm-3m", "share_of_atoms": 0.75, "formation_energy_eV_per_atom": -1.831, "structure_is_from": "the Materials Project"}, {"formula": "YSb", "space_group": "Fm-3m", "share_of_atoms": 0.25, "formation_energy_eV_per_atom": -1.405, "structure_is_from": "the Materials Project"}], "energy_above_that_mixture_meV_per_atom": 27}, "notes_on_the_results": {"notes": ["Through its 4 As, Y1 shares edges with 5 Y, and corners with 10 Y (Y–As–Y 92 to 180°). Through its 5 As, Y2 shares edges with 8 Y, and corners with 9 Y (Y–As–Y 92 to 180°). That count leaves out Sb.", "No lower state came from starting with parallel spins.", "Its electrons could fill whole bands, but these overlap the next by at least 0.75 eV."], "on_the_method": {"known_error": "On compounds with a large volume per atom in our tests, it missed measured formation enthalpies by 0.06 eV per atom and volumes by 1.7% on average. Its competing phases and elements may have used any of our builds. Put on one zero, their energies agreed within 0.13 meV per atom in nine of ten, but about one magnetic run in fifty ended in another state."}}, "run_times": {"relaxation_and_ground_state": ["The learned potential PET-MAD, first guess at the structure, which DFT may not use (8 atoms): 10 s on 4 vCPUs (AMD EPYC).", "r²SCAN+rVV10 single point, 5 runs (8 atoms): from 12 s (144 k-points, light settings) to 35 s (432 k-points) on 4 vCPUs (Intel Xeon), summing to 2.0 min.", "r²SCAN+rVV10 relaxation (8 atoms, 225 k-points, 5 steps): 15 s on 16 vCPUs (Intel Xeon).", "r²SCAN+rVV10 single point with band energies (8 atoms, 240 k-points, bands at 188 k-points): 22 s on 16 vCPUs (Intel Xeon).", "r²SCAN+rVV10 single point with density of states (8 atoms, 96 k-points, 768-point k-mesh for the density of states): 18 s on 16 vCPUs (Intel Xeon).", "r²SCAN+rVV10+SOC single point with density of states (8 atoms, 96 k-points, 768-point k-mesh for the density of states): 26 s on 16 vCPUs (Intel Xeon).", "Together these used 30 vCPU-minutes."]}}